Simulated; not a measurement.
{"formula": "BaMnP2S8", "space_group": "P-3", "property": "band gap and magnetic moments under pressure", "method": {"name": "r²SCAN, from cells of slightly less and more volume with the shape and atoms relaxed, at 0 K", "program": "dft", "known_error": "In our tests of r²SCAN on nine mostly stiff crystals without moments, the gap's dE/d ln V was on average 1.0 eV from the measured one and its dE/dP 7 meV per GPa, though a soft crystal's error per GPa can be many times that, and those tests say nothing of a magnet's slopes."}, "notes": ["The remaining notes are on the crystal's structure and ground state.", "r²SCAN can choose the wrong magnetic order, or give one to a crystal that really has none."], "caution": "Some of these results are doubtful; see the notes after them.", "values": {"gap_slope_with_pressure_meV_per_GPa": -3.3, "gap_slope_with_log_volume_eV": 0.11, "least_direct_gap_slope_with_log_volume_eV": -0.6, "log_moment_slope_with_log_volume": 0.68, "hydrostatic_bulk_modulus_GPa": 34.7}, "structure": {"cell": {"a": 5.882, "c": 8.662}, "sites": [["Ba", "1a", 0, 0, 0], ["Mn", "1b", 0, 0, 0.5], ["P", "2d", "1/3", "2/3", 0.2726], ["S", "2d", "1/3", "2/3", 0.0418], ["S", "6g", 0.0026, 0.3217, 0.6657]], "relaxed_in": "r²SCAN", "starting_structure": "a calculated one from the Alexandria database"}, "ground_state": {"method": "r²SCAN", "program": "dft", "energy_above_hull_meV_per_atom": 98, "band_gap_eV": 0.48, "magnetic_order": "ferromagnetic", "kind_of_order_is_decided_in_this_method": false}, "notes_on_the_results": {"notes": ["With 2% less and more volume (steps of 0.02 in ln V), and the shape and atoms relaxed, in the same magnetic order, the pressure changes by +0.73 and −0.66 GPa, which is a bulk modulus of 34.7 GPa. Each 1% of volume changes a by 0.25% and c by 0.50%.", "The r²SCAN gap changes by −1 meV when squeezed and by +4 meV when stretched, so dE/d ln V is 0.11 eV and dE/dP is −3.3 meV per GPa. The two sides differ, so that slope is rough.", "The least direct gap changes by +13 meV when squeezed and by −11 meV when stretched, so its dE/d ln V is −0.60 eV and its dE/dP is 17.3 meV per GPa.", "The integral of the spin density's size, which is 0.35 μB per atom, changes by −1.39% when squeezed and by +1.34% when stretched, so d ln m/d ln V is 0.68. The net moment doesn't change.", "A slope of under 1 eV in the volume is within the method's error, so even its sign is unsure.", "The remaining notes are on the crystal's structure and ground state.", "The magnetic order is undecided, since the lowest states are too close to rank with confidence.", "The gap depends on the order: in r²SCAN and on the same k-points, another state, with opposed spins and no net moment, has a gap that is 0.06 eV wider.", "Without a U, the gap in r²SCAN of a compound with moments on an open d shell can be several times too narrow."]}, "run_times": {"this_property": ["r²SCAN relaxation in a fixed cell, 7 runs (12 atoms, 192 k-points, spin-polarised): from 10 s (1 step) to 21 s (5 steps) on 16 vCPUs (AMD EPYC), summing to 1.8 min.", "r²SCAN single point with band energies, 3 runs (12 atoms, 192 k-points, bands at 40 k-points, spin-polarised): 12 s each on 16 vCPUs, summing to 36 s.", "Together these used 38 vCPU-minutes."]}}